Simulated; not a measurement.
{"formula": "RhIr2", "space_group": "I4/mmm", "property": "relaxed structure and formation energy", "method": {"name": "r²SCAN", "program": "dft", "known_error": "On alloys and other crystals with few anions or none in our tests, it missed measured formation enthalpies by 0.05 eV per atom and volumes by 1.5% on average. Its competing phases and elements may have used any of our builds. Put on one zero, their energies agreed within 0.13 meV per atom in nine of ten, but about one magnetic run in fifty ended in another state."}, "notes": ["A learned potential took the relaxation's first steps, and DFT finished it. No distortion of lower symmetry was looked for, except any that an order of spins or orbitals brings, so the crystal may be unstable against one.", "The values with spin–orbit coupling rest on a further run, with no atom moved. All the others leave it out.", "The hull is built from a list of measured and predicted phases of these elements, in the same method. Most of those were relaxed by a learned potential and then loosely by DFT, which in a few left the potential's cell as it was.", "In our tests the cohesive energies of 22 transition metals missed by 0.4 eV per atom on average, and a compound carries its elements' errors in proportion.", "The states at the Fermi level are averaged over about 0.1 eV.", "The formation energy is relative to fcc Rh and fcc Ir."], "structure": {"cell": {"a": 2.707, "c": 11.496}, "sites": [["Rh", "2a", 0, 0, 0], ["Ir", "4e", 0, 0, 0.3318]], "relaxed_in": "r²SCAN", "before_relaxation": {"source": "a calculated one from the Alexandria database", "space_group": "I4/mmm", "cell": {"a": 2.731, "c": 11.598}, "sites": [["Rh", "2a", 0, 0, 0], ["Ir", "4e", 0, 0, 0.3316]]}}, "values": {"formation_energy_eV_per_atom": -0.019, "energy_above_hull_meV_per_atom": 8, "cohesive_energy_eV_per_atom": 6.58, "band_gap_eV": 0.0, "states_at_fermi_level_per_eV_per_atom": 0.92, "unenhanced_sommerfeld_coefficient_mJ_per_K2_per_mol_of_atoms": 2.18, "density_g_per_cm3": 19.21, "volume_Å3_per_atom": 14.04, "magnetic_order": "none", "formation_energy_with_spin_orbit_eV_per_atom": -0.027, "band_gap_with_spin_orbit_eV": 0.0, "states_at_fermi_level_with_spin_orbit_per_eV_per_atom": 0.93, "dimensions_of_bonding": 3, "is_polar": false, "nearest_neighbours_Å": {"Ir–Ir": 2.68, "Rh–Rh": 2.71}, "neighbours": {"Rh": "4 Rh at 2.71 Å and 8 Ir at 2.72 Å [cuboctahedron]", "Ir": "8 Ir (4 at 2.68 and 4 at 2.71 Å) and 4 Rh at 2.72 Å [cuboctahedron]"}, "lowest_mixture_of_other_formulas": [{"formula": "RhIr3", "space_group": "I4/mmm", "share_of_atoms": 0.571, "formation_energy_eV_per_atom": -0.02, "structure_is_from": "the Materials Project"}, {"formula": "Rh4Ir5", "space_group": "I4/mmm", "share_of_atoms": 0.429, "formation_energy_eV_per_atom": -0.028, "structure_is_from": "OQMD"}], "energy_above_that_mixture_meV_per_atom": 4}, "notes_on_the_results": {"notes": ["The crystal lies 8 meV per atom above another structure of this formula, one from Alexandria in space group Immm. That structure has a formation energy of −0.027 eV per atom and 14.0 Å³ per atom, and is listed with 3 atoms in its primitive cell. On its own mesh of k-points, that structure's gap is zero in r²SCAN.", "No lower state came from starting with parallel or opposed spins."]}, "run_times": {"relaxation_and_ground_state": ["The learned potential PET-MAD, first guess at the structure, which DFT may not use (3 atoms): 17 s on 4 vCPUs (AMD EPYC).", "r²SCAN single point, 13 runs: from 4 s (3 atoms, 243 k-points, spin-polarised) to 16 s (6 atoms, 400 k-points, spin-polarised, light settings) on 4 vCPUs (Intel Xeon), summing to 1.9 min.", "r²SCAN relaxation (3 atoms, 1,125 k-points, 5 steps): 7 s on 4 vCPUs (Intel Xeon).", "r²SCAN relaxation (3 atoms, 4,608 k-points, 5 steps): 9 s on 16 vCPUs (Intel Xeon).", "r²SCAN single point with band energies (3 atoms, 1,125 k-points, bands at 387 k-points): 7 s on 4 vCPUs (Intel Xeon).", "r²SCAN single point with density of states (3 atoms, 3,087 k-points): 11 s on 4 vCPUs (Intel Xeon).", "r²SCAN+SOC single point with density of states (3 atoms, 3,087 k-points): 11 s on 16 vCPUs (Intel Xeon).", "Together these used 16 vCPU-minutes."]}}